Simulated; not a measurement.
{"formula": "BaCoF4", "space_group": "Cmc2_1", "property": "relaxed structure and ground state", "method": {"name": "PBE", "program": "dft", "in_general": "The crystal is relaxed with density functional theory in a plane-wave PAW code, using PBE, a GGA functional, with spin. DFT starts from a learned potential's guess (PET-MAD or PET-OMat) where that lies near the starting structure, and from the starting structure too where the guess goes far. A few collinear magnetic orders are tried wherever a moment survives, and the relaxation keeps the starting symmetry unless such an order lowers it. All this is at 0 K, for perfectly ordered crystals, without zero-point energy, spin–orbit coupling, a Hubbard U or long-range dispersion forces."}, "values": {"volume_Å3_per_atom": 15.53, "density_g_per_cm3": 4.85, "formation_energy_eV_per_atom": -2.809, "band_gap_eV": 0.76, "least_direct_gap_eV": 0.76, "magnetic_order": "antiferromagnetic", "net_spin_moment_μB_per_formula_unit": 0.0, "largest_atomic_spin_moment_μB": 2.5}, "structure": {"cell": {"a": 4.224, "b": 14.899, "c": 5.924}, "sites": [["Ba", "4a", 0, 0.1483, 0], ["Co", "4a", 0, 0.4138, 0.0466], ["F", "4a", 0, 0.0788, 0.5584], ["F", "4a", 0, 0.3005, 0.2388], ["F", "4a", 0, 0.3376, 0.7674], ["F", "4a", 0, 0.47, 0.3696]], "relaxed_in": "PBE", "starting_structure": "a measured one from the Crystallography Open Database", "before_relaxation": {"space_group": "Cmc2_1", "cell": {"a": 4.217, "b": 14.657, "c": 5.866}, "sites": [["Ba", "4a", 0, 0.1476, 0], ["Co", "4a", 0, 0.4129, 0.0395], ["F", "4a", 0, 0.0796, 0.5461], ["F", "4a", 0, 0.3004, 0.2392], ["F", "4a", 0, 0.3332, 0.7642], ["F", "4a", 0, 0.4716, 0.3604]]}}, "measured": ["Measured at an unlisted temperature: a = 4.217 Å, b = 14.657 Å and c = 5.866 Å (Kim et al., Journal of the American Chemical Society, 2010; COD 4103704). The relaxed volume is 2.8% larger. In the measured cell, the relaxed fractional coordinates put every atom within 0.07 Å of its measured place."], "notes_on_the_results": {"notes": ["Relaxed BaCoF₄: space group Cmc2_1, 12 atoms in the primitive cell, 15.53 Å³ per atom, 4.85 g/cm³", "Neighbours: Ba has 11 F at 2.65 to 3.47 Å [2 more F at 4.04 Å]. Co has 6 F at 2.01 to 2.12 Å [CoF₆ octahedron, angles 80 to 98°]. F1 has 2 Co at 2.12 Å (173° apart) and 3 Ba (1 at 2.81, 1 at 3.40 and 1 at 3.47 Å). F2 has 1 Co at 2.04 Å and 3 Ba (1 at 2.67 and 2 at 2.73 Å). F3 has 1 Co at 2.01 Å and 3 Ba (2 at 2.65 and 1 at 3.14 Å). F4 has 2 Co at 2.02 and 2.09 Å (145° apart) and 2 Ba at 2.86 Å. The shortest Ba–Co distance is 3.54 Å and Co–Co 3.92 Å.", "Formation energy: −2.809 eV per atom, from bcc Ba (space group Im-3m), ferromagnetic hcp Co (space group P6_3/mmc) and F₂ molecules.", "Magnetism: antiferromagnetic, with no net moment. Spins are opposed in all of the Co–Co pairs at 3.92 Å and in all at 4.22 Å. The spins form alternating (112) layers, 2.4 Å apart. The pairs that F bridges at over 140° are Co–F–Co at 3.92 Å (145°) and 4.22 Å (173°), all opposed. The moments within atomic spheres, whose radii are about 0.4 of each atom's shortest bond and so grow with it, are Co ±2.50, F2 ±0.04, F3 ±0.05 μB.", "This is the lowest state found from nine collinear starts. On the structure relaxed from parallel spins, rougher runs with fewer k-points give the states these energies in meV per Co, by the share of Co–Co pairs that are opposed: this order (all at 3.93 Å, all at 4.21 Å and half at 6.10 Å), −40; half at 3.93 Å, all at 4.21 Å and half at 6.10 Å, −36; none at 3.93 Å, all at 4.21 Å and half at 6.10 Å, −31; all at 3.93 Å, none at 4.21 Å and none at 6.10 Å, −10.4; parallel, 0. With each relaxed and with the full k-points, this state lies 53 meV per Co below parallel spins. The list leaves out further states, from −10.4 up.", "This order strains the crystal by up to 0.2% and shifts atoms by up to 0.02 Å, which is averaged out in the structure above.", "Band gap (PBE): 0.76 eV, direct. That is in the zone of the magnetic cell, which is twice as large as the crystal's primitive cell and folds its bands."]}, "run_times": {"this_calculation": ["PBE single point, 14 runs: from 8 s (12 atoms, 72 k-points, light settings) to 36 s (24 atoms, 48 k-points, spin-polarised, light settings) on 4 vCPUs, summing to 5.5 min.", "PBE single point, 2 runs (24 atoms, spin-polarised): 17 s (50 k-points, light settings) and 21 s (120 k-points) on 16 vCPUs (AMD EPYC).", "PBE relaxation, 2 runs (spin-polarised): 9 s (12 atoms, 135 k-points, 6 steps) and 33 s (24 atoms, 48 k-points, 8 steps) on 16 vCPUs (AMD EPYC).", "PBE single point with band energies, 2 runs (24 atoms, 120 k-points, spin-polarised): 28 s (bands at 21 k-points) and 91 s (bands at 114 k-points) on 16 vCPUs (AMD EPYC).", "Together these used 75 vCPU-minutes."]}}